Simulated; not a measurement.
{"series": "cyclo[CH2CH2CH2CH2CH2]*, on the clean faces of conductors", "what_changes": "the face", "about": "These values are gathered from the members' own records, and the series may have further members that aren't given here. A pair of members is compared in the methods that have both. The methods disagree on it if two put it in opposite orders, each by more than any stated margin, and it's otherwise too close to tell if one is within that margin. Signs are counted likewise. A percentage is null where the mean size is within the margin. Agreement between methods doesn't show that they're right.", "quantities": [{"quantity": "the energy of cyclo[CH2CH2CH2CH2CH2](g) → cyclo[CH2CH2CH2CH2CH2]*, in eV", "methods_and_checks": ["Plane-wave PAW DFT. rev-vdW-DF2 made the structures and vibrations, from starts that learned potentials proposed, and r²SCAN+rVV10, optB88-vdW and RPBE are single points on those structures. optB88-vdW is close kin to rev-vdW-DF2, so their agreement shows little, and RPBE has no dispersion, so it binds large fragments too weakly. A star marks what is adsorbed. Each fragment is alone in its cell on a clean face, where a film that grows is crowded and rough. Energies are electronic, with no zero-point energy unless they say so. Against 9 binding energies of H, O and small molecules on Ru, Rh and Ir, derived from measurements, the mean absolute error was 0.33 eV (29% of the mean size) in rev-vdW-DF2, 0.49 (43%) in r²SCAN+rVV10, 0.33 (29%) in optB88-vdW and 0.29 (25%) in RPBE. In rev-vdW-DF2, all of them were too strong. RPBE's error is mostly that of NH₃ and two alkanes, which it binds too weakly or not at all. In rev-vdW-DF2, 7 differences between them of over 0.2 eV (0.61 on average) were 25% off, and 100% had the right sign. So rev-vdW-DF2 missed our pass mark (0.2 eV and 25%, with differences under 50% off and 85% right in sign). Trends between faces are barely tested. No measured case had a halogen, a precursor or a large ligand, or was on Mo or a compound."], "members": [{"member": "Al₃Sc(111)", "rev-vdW-DF2": -0.47, "r²SCAN+rVV10": -0.49, "optB88-vdW": -0.52, "RPBE": 0.13}, {"member": "Al₃Ti(110)", "rev-vdW-DF2": -0.39, "r²SCAN+rVV10": -0.37, "optB88-vdW": -0.46, "RPBE": 0.16}, {"member": "C49-TiSi₂(021)", "rev-vdW-DF2": -0.38, "r²SCAN+rVV10": -0.39, "optB88-vdW": -0.48, "RPBE": 0.2}, {"member": "C54-TiSi₂(111)", "rev-vdW-DF2": -0.41, "r²SCAN+rVV10": -0.41, "optB88-vdW": -0.5, "RPBE": 0.22}, {"member": "C54-TiSi₂(131)", "rev-vdW-DF2": -0.79, "r²SCAN+rVV10": -0.85, "optB88-vdW": -0.83, "RPBE": 0.1}, {"member": "Co(0001)", "rev-vdW-DF2": -0.51, "r²SCAN+rVV10": -0.61, "optB88-vdW": -0.6, "RPBE": 0.32}, {"member": "CoAl(110)", "rev-vdW-DF2": -0.53, "r²SCAN+rVV10": -0.63, "optB88-vdW": -0.58, "RPBE": 0.34}, {"member": "CoSi(100)", "rev-vdW-DF2": -0.63, "r²SCAN+rVV10": -0.71, "optB88-vdW": -0.7, "RPBE": 0.21}, {"member": "CoSi₂(110)", "rev-vdW-DF2": -0.52, "r²SCAN+rVV10": -0.6, "optB88-vdW": -0.6, "RPBE": 0.21}, {"member": "CoSi₂(111)", "rev-vdW-DF2": -0.4, "r²SCAN+rVV10": -0.41, "optB88-vdW": -0.49, "RPBE": 0.21}, {"member": "CsCl-type RuSi(110)", "rev-vdW-DF2": -0.56, "r²SCAN+rVV10": -0.66, "optB88-vdW": -0.62, "RPBE": 0.32}, {"member": "Cu(111)", "rev-vdW-DF2": -0.44, "r²SCAN+rVV10": -0.58, "optB88-vdW": -0.55, "RPBE": 0.31}, {"member": "D0₂₃-ZrAl₃(110)", "rev-vdW-DF2": -0.4, "r²SCAN+rVV10": -0.38, "optB88-vdW": -0.48, "RPBE": 0.15}, {"member": "HfN(100)", "rev-vdW-DF2": -0.47, "r²SCAN+rVV10": -0.59, "optB88-vdW": -0.6, "RPBE": 0.28}, {"member": "HfSi(210)", "rev-vdW-DF2": -0.59, "r²SCAN+rVV10": -0.67, "optB88-vdW": -0.64, "RPBE": 0.07}, {"member": "Ir(100)", "rev-vdW-DF2": -0.69, "r²SCAN+rVV10": -0.86, "optB88-vdW": -0.75, "RPBE": 0.3}, {"member": "Ir(111)", "rev-vdW-DF2": -0.63, "r²SCAN+rVV10": -0.81, "optB88-vdW": -0.7, "RPBE": 0.38}, {"member": "Ir(211)", "rev-vdW-DF2": -0.74, "r²SCAN+rVV10": -0.93, "optB88-vdW": -0.81, "RPBE": 0.15}, {"member": "IrSi(011)", "rev-vdW-DF2": -0.5, "r²SCAN+rVV10": -0.56, "optB88-vdW": -0.58, "RPBE": 0.29}, {"member": "MnP-type RhSi(011)", "rev-vdW-DF2": -0.5, "r²SCAN+rVV10": -0.56, "optB88-vdW": -0.6, "RPBE": 0.29}, {"member": "Mo(110)", "rev-vdW-DF2": -0.56, "r²SCAN+rVV10": -0.66, "optB88-vdW": -0.63, "RPBE": 0.31}, {"member": "Mo(111)", "rev-vdW-DF2": -0.53, "r²SCAN+rVV10": -0.65, "optB88-vdW": -0.61, "RPBE": 0.23}, {"member": "Mo(321)", "rev-vdW-DF2": -0.65, "r²SCAN+rVV10": -0.84, "optB88-vdW": -0.67, "RPBE": 0.19}, {"member": "Mo₃Si(110)", "rev-vdW-DF2": -0.48, "r²SCAN+rVV10": -0.52, "optB88-vdW": -0.57, "RPBE": 0.25}, {"member": "Mo₅Si₃(110)", "rev-vdW-DF2": -0.45, "r²SCAN+rVV10": -0.48, "optB88-vdW": -0.55, "RPBE": 0.26}, {"member": "NbSi₂(10-12)", "rev-vdW-DF2": -0.43, "r²SCAN+rVV10": -0.44, "optB88-vdW": -0.53, "RPBE": 0.23}, {"member": "Ni(111)", "rev-vdW-DF2": -0.52, "r²SCAN+rVV10": -0.64, "optB88-vdW": -0.63, "RPBE": 0.32}, {"member": "NiAl(100)", "rev-vdW-DF2": -0.4, "r²SCAN+rVV10": -0.39, "optB88-vdW": -0.47, "RPBE": 0.18}, {"member": "NiAl(110)", "rev-vdW-DF2": -0.39, "r²SCAN+rVV10": -0.41, "optB88-vdW": -0.48, "RPBE": 0.24}, {"member": "NiSi₂(111)", "rev-vdW-DF2": -0.4, "r²SCAN+rVV10": -0.41, "optB88-vdW": -0.49, "RPBE": 0.21}, {"member": "Ni₂Al₃(10-11)", "rev-vdW-DF2": -0.42, "r²SCAN+rVV10": -0.41, "optB88-vdW": -0.5, "RPBE": 0.16}, {"member": "Pt(111)", "rev-vdW-DF2": -0.64, "r²SCAN+rVV10": -0.8, "optB88-vdW": -0.73, "RPBE": 0.32}, {"member": "PtSi(011)", "rev-vdW-DF2": -0.43, "r²SCAN+rVV10": -0.47, "optB88-vdW": -0.53, "RPBE": 0.26}, {"member": "Rh(100)", "rev-vdW-DF2": -0.66, "r²SCAN+rVV10": -0.84, "optB88-vdW": -0.75, "RPBE": 0.3}, {"member": "Rh(111)", "rev-vdW-DF2": -0.64, "r²SCAN+rVV10": -0.81, "optB88-vdW": -0.72, "RPBE": 0.34}, {"member": "Rh(211)", "rev-vdW-DF2": -0.7, "r²SCAN+rVV10": -0.89, "optB88-vdW": -0.78, "RPBE": 0.26}, {"member": "RhAl(110)", "rev-vdW-DF2": -0.59, "r²SCAN+rVV10": -0.7, "optB88-vdW": -0.64, "RPBE": 0.27}, {"member": "Ru(0001)", "rev-vdW-DF2": -0.62, "r²SCAN+rVV10": -0.79, "optB88-vdW": -0.69, "RPBE": 0.37}, {"member": "Ru(10-11)", "rev-vdW-DF2": -0.67, "r²SCAN+rVV10": -0.82, "optB88-vdW": -0.75, "RPBE": 0.23}, {"member": "Ru(10-15)", "rev-vdW-DF2": -0.79, "r²SCAN+rVV10": -1.04, "optB88-vdW": -0.79, "RPBE": 0.24}, {"member": "RuAl(100)", "rev-vdW-DF2": -0.41, "r²SCAN+rVV10": -0.41, "optB88-vdW": -0.48, "RPBE": 0.16}, {"member": "RuAl(110)", "rev-vdW-DF2": -0.73, "r²SCAN+rVV10": -0.82, "optB88-vdW": -0.79, "RPBE": 0.17}, {"member": "ScSi(010)", "rev-vdW-DF2": -0.57, "r²SCAN+rVV10": -0.61, "optB88-vdW": -0.63, "RPBE": 0.15}, {"member": "TaSi₂(10-12)", "rev-vdW-DF2": -0.43, "r²SCAN+rVV10": -0.44, "optB88-vdW": -0.53, "RPBE": 0.22}, {"member": "TiN(100)", "rev-vdW-DF2": -0.46, "r²SCAN+rVV10": -0.55, "optB88-vdW": -0.58, "RPBE": 0.28}, {"member": "TiSi(210)", "rev-vdW-DF2": -0.54, "r²SCAN+rVV10": -0.56, "optB88-vdW": -0.63, "RPBE": 0.23}, {"member": "Ti₅Si₃(0001)", "note": "It has no spin in r²SCAN+rVV10, which would make the slab a stronger magnet. Its energy includes rev-vdW-DF2's change with spin less the clean slab's, of -0.01 eV. It had the program's warning on its electronic state: unconfirmed state.", "rev-vdW-DF2": -0.64, "r²SCAN+rVV10": -0.73, "optB88-vdW": -0.63, "RPBE": 0.58}, {"member": "W(110)", "rev-vdW-DF2": -0.58, "r²SCAN+rVV10": -0.69, "optB88-vdW": -0.64, "RPBE": 0.31}, {"member": "ZrSi₂(021)", "rev-vdW-DF2": -0.41, "r²SCAN+rVV10": -0.42, "optB88-vdW": -0.5, "RPBE": 0.25}, {"member": "hexagonal MoSi₂(10-11)", "rev-vdW-DF2": -0.44, "r²SCAN+rVV10": -0.43, "optB88-vdW": -0.53, "RPBE": 0.21}, {"member": "tetragonal MoSi₂(110)", "rev-vdW-DF2": -0.63, "r²SCAN+rVV10": -0.66, "optB88-vdW": -0.7, "RPBE": 0.19}, {"member": "tetragonal MoSi₂(112)", "rev-vdW-DF2": -0.43, "r²SCAN+rVV10": -0.44, "optB88-vdW": -0.52, "RPBE": 0.22}, {"member": "β-Mo₂N(001)", "rev-vdW-DF2": -0.63, "r²SCAN+rVV10": -0.76, "optB88-vdW": -0.73, "RPBE": 0.33}, {"member": "γ-TiAl(110)", "rev-vdW-DF2": -0.37, "r²SCAN+rVV10": -0.35, "optB88-vdW": -0.44, "RPBE": 0.15}, {"member": "δ-Ni₂Si(100)", "rev-vdW-DF2": -0.69, "r²SCAN+rVV10": -0.8, "optB88-vdW": -0.76, "RPBE": 0.1}, {"member": "ε-TaN(10-11)", "rev-vdW-DF2": -0.77, "r²SCAN+rVV10": -0.92, "optB88-vdW": -0.86, "RPBE": 0.05}, {"member": "η₂-CuAl(001)", "rev-vdW-DF2": -0.42, "r²SCAN+rVV10": -0.43, "optB88-vdW": -0.51, "RPBE": 0.19}, {"member": "θ-CuAl₂(001)", "rev-vdW-DF2": -0.4, "r²SCAN+rVV10": -0.38, "optB88-vdW": -0.47, "RPBE": 0.17}, {"member": "θ-CuAl₂(101)", "rev-vdW-DF2": -0.38, "r²SCAN+rVV10": -0.38, "optB88-vdW": -0.47, "RPBE": 0.19}], "agreement": {"margin": 0.05, "all methods but RPBE": {"on_each_member's_sign": {"agree": 59, "disagree": 0}, "on_each_pair's_order": {"agree": 1120, "disagree": 3, "too_close_to_tell": 588}}, "all methods": {"on_each_member's_sign": {"agree": 0, "disagree": 58, "too_close_to_tell": 1}, "on_each_pair's_order": {"agree": 285, "disagree": 633, "too_close_to_tell": 793}}, "r²SCAN+rVV10 against rev-vdW-DF2": {"on_each_member's_sign": {"agree": 59, "disagree": 0}, "on_each_pair's_order": {"agree": 1201, "disagree": 0, "too_close_to_tell": 510}, "mean_difference": -0.0747, "mean_absolute_difference_as_percent_of_the_mean_size": 14.7, "mean_absolute_difference_in_changes_between_members_as_percent_of_their_mean_size": 58.0}, "optB88-vdW against rev-vdW-DF2": {"on_each_member's_sign": {"agree": 59, "disagree": 0}, "on_each_pair's_order": {"agree": 1150, "disagree": 0, "too_close_to_tell": 561}, "mean_difference": -0.0771, "mean_absolute_difference_as_percent_of_the_mean_size": 14.5, "mean_absolute_difference_in_changes_between_members_as_percent_of_their_mean_size": 18.9}, "RPBE against rev-vdW-DF2": {"on_each_member's_sign": {"agree": 0, "disagree": 58, "too_close_to_tell": 1}, "on_each_pair's_order": {"agree": 344, "disagree": 521, "too_close_to_tell": 846}, "mean_difference": 0.77, "mean_absolute_difference_as_percent_of_the_mean_size": 144.4, "mean_absolute_difference_in_changes_between_members_as_percent_of_their_mean_size": 128.0}}}]}